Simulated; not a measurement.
{"formula": "SrS", "space_group": "Fm-3m", "property": "the electronic and static permittivities, Born charges and optical vibrations at Γ", "method": {"name": "the dielectric response, starting from the crystal as relaxed in RPBE", "program": "our DFT code", "run_in": "RPBE", "as_run": ["Our DFT code calculated the response to a field and the vibrations at Γ by perturbation theory in RPBE, for the relaxed crystal."], "by_quantity": ["birefringence: RPBE, of the electrons alone, at long wavelengths; in size", "refractive index: RPBE, of the electrons alone, at long wavelengths"], "in_general": "Perturbation theory gives the electronic permittivity and, except in most magnets, the Born charges. Where it can't take the ground state's functional, another stands in. Harmonic vibrations give the ions' part. Against measurements, r²SCAN's electronic permittivity was typically 5% off (HSE06's 2%), at worst 31% high or 66% low, and the top frequency 3%. Across 120 crystals, r²SCAN's static permittivity was typically 4% off below 20, and 21% above. Our DFT code gives the electrons' response and force constants. A repeat uses VASP. Our own scripts take slopes where runs give only forces or Berry phases, impose symmetry and sum rules, find the modes, and apply Gonze and Lee's formulas."}, "notes": ["Our DFT code calculated the response to a field and the vibrations at Γ by perturbation theory in RPBE, for the relaxed crystal."], "structure": {"cell": {"a": 6.136}, "sites": [["Sr", "4a", 0, 0, 0], ["S", "4b", 0.5, 0.5, 0.5]], "relaxed_in": "RPBE", "starting_structure": "a measured one from the Crystallography Open Database"}, "values": {"electronic_permittivity": 4.46, "static_permittivity": 12.7, "refractive_index": 2.112, "birefringence": 0, "lowest_optical_vibration_at_Γ_in_cm⁻¹": 160, "highest_vibration_at_Γ_without_the_longitudinal_shift_in_cm⁻¹": 160, "highest_vibration_at_Γ_with_the_longitudinal_shift_in_cm⁻¹": 270}, "notes_on_the_results": {"notes": ["Electronic permittivity ε∞, with the ions held: 4.46. Well below the gap and above the vibrations, the mean gives a refractive index of 2.112.", "Born charges in e, as means over directions: Sr +2.41, S −2.41.", "Static permittivity, with the ions free and the cell held: 12.7. The ions' part comes from the vibration at 160 cm⁻¹, whose kinetic energy is 73% S and 27% Sr.", "Optical vibrations at Γ, without the longitudinal shift, in cm⁻¹: 160* (×3). Those marked * are infrared-active. With the field that a long polar wave brings, the highest frequency in any direction is 270 cm⁻¹."]}, "run_times": {"this_calculation": ["Our DFT code, RPBE DFPT Γ-point phonons, permittivity and Born charges with their ground state (2 atoms, 6×6×6 k-mesh, 6×6×6 k-mesh for the field's response in a reduced basis): 8 s on 4 vCPUs (Intel Xeon)."]}}